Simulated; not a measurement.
{"formula": "La2MgPd2", "space_group": "P4/mbm", "property": "surface energy and work function", "of": {"face": "(1 1 0)", "terminations": ["La, with 2 Mg at 0.87 Å beneath it as cut", "Pd, with La2Pd2 at 1.46 Å beneath it as cut"]}, "method": {"name": "r²SCAN on a slab", "program": "dft", "known_error": "In our r²SCAN tests, work functions were 0.2 eV too low on average and up to 0.7 (37 faces of 16 crystals), and five elements' mean surface energies within 21% of measurement; compounds' are untested."}, "notes": ["The surface stress is rough: in our test on one face of a metal, it went from 0.8 to 1.9 N/m with the mesh and the thickness.", "The cut breaks 13.3 La–Pd (2.98 to 3.14 Å), 8.9 La–Mg (3.55 Å), 8.9 Mg–Pd (3.09 Å) and 2.2 La–La (3.83 Å) bonds per nm², for the two new faces together.", "The slab's two sides differ, so its energy and stress are their means, and any pair of numbers is in the order of the terminations.", "The slab is bare and stoichiometric. A learned potential (PET-OMat) chose its cut and starting positions, from which r²SCAN relaxed it, with its middle held. A reconstruction may have been missed, and no other thickness was tried."], "values": {"mean_surface_energy_J_per_m2": 1.07, "work_function_eV": [2.86, 3.75], "mean_tensile_surface_stress_averaged_over_directions_N_per_m": 0.4, "outer_atoms_move_out_from_slab_middle_A": [{"La": -0.09}, {"Pd": -0.21}]}, "structure": {"cell": {"a": 7.88, "c": 4.035}, "sites": [["La", "4g", 0.172, 0.672, 0], ["Mg", "2b", 0, 0, 0.5], ["Pd", "4h", 0.3692, 0.8692, 0.5]], "relaxed_in": "r²SCAN", "starting_structure": "a calculated one from the Open Quantum Materials Database", "slab": {"atoms": 30, "thickness_A": 16.7, "surface_cell": {"a": 4.03, "b": 11.14, "gamma": 90.0}}}, "ground_state": {"method": "r²SCAN", "program": "dft", "energy_above_hull_meV_per_atom": 0, "magnetic_order": "none"}, "notes_on_the_results": {"notes": ["Another cut of this face gives 1.08 J/m²."]}, "run_times": {"this_property": ["The learned potential PET-OMat, first guess at the structure, which DFT may not use (10 atoms): 7 s on 4 vCPUs (Intel Xeon).", "The learned potential PET-OMat, screening and relaxations of candidate slabs, 3 runs (at most 112 atoms): from 40 s (1 face) to 3.1 min (11 faces) on 16 vCPUs (AMD EPYC), summing to 4.6 min.", "r²SCAN relaxation in a fixed cell, 5 runs (cell with vacuum): from 28 s (20 atoms, 45 k-points, 5 steps) to 89 s (40 atoms, 27 k-points, 5 steps) on 16 vCPUs, summing to 5.2 min.", "r²SCAN single point, 9 runs: from 30 s (10 atoms, 840 k-points) to 72 s (40 atoms, 35 k-points, cell with vacuum) on 16 vCPUs, summing to 7.3 min.", "Together these used 4.6 vCPU-hours.", "These runs were for 5 cuts of its faces together."]}}